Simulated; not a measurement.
{"fragment": "cyclo[CH(O)CH2CH2CHCHCH2CH2CH]", "formula": "C8H12O", "face": "Ir(211)", "about": "Part of a network of reactions for the thermal atomic layer deposition of Ir on itself. The slab was cut from the crystal at rev-vdW-DF2's lattice (a = 3.859 Å), and is 8.5 Å thick, with its lowest 50% of atoms held. It has (111) terraces three atoms wide, between (100) steps. In rev-vdW-DF2's tests of this slab with Cl, CO and an adatom, a finer k-mesh than the energies' moved an energy of adsorption by up to 0.008 eV (0.4%), a wider cell (where the site was the same) by 0.009 eV (0.5%), and more held layers by 0.02 eV (1.2%), where the percentages are of those energies' mean size.", "method": "Plane-wave PAW DFT. rev-vdW-DF2 made the structures and vibrations, from starts that learned potentials proposed, and r²SCAN+rVV10, optB88-vdW and RPBE are single points on those structures. optB88-vdW is close kin to rev-vdW-DF2, so their agreement shows little, and RPBE has no dispersion, so it binds large fragments too weakly. A star marks what is adsorbed. Each fragment is alone in its cell on a clean face, where a film that grows is crowded and rough. Energies are electronic, with no zero-point energy unless they say so. The slab is Ir72, with its lowest 36 atoms held, in a cell of 1.09 nm² by 25 Å, with a dipole correction. Its k-mesh is 2×2 shifted for structures and 3×3 shifted for energies, which are extrapolated from a Gaussian smearing of 0.2 eV. Each energy had a search for lower electronic states. rev-vdW-DF2's also tested for a magnet, and the other methods have spin only where it found one. Free molecules and solids were relaxed in rev-vdW-DF2 too, in cells and meshes of their own, and each method has one cutoff for them and the slab. Atoms count as bonded within 1.22 times the sum of their covalent radii plus 0.1 Å, and hollows of different stacking aren't told apart. Wavenumbers are with the slab held still, so by the reduced mass the stretch of a bond to one of its atoms is too low, by up to about half where that atom is much the lighter.", "search": "The learned potential PET-MAD relaxed 112 starts, which were made by docking it at random sites. It then tried 96 changes to the lowest. Another learned potential relaxed 144 more starts. DFT relaxed 5 of the proposed structures.", "known_errors": ["Against 9 binding energies of H, O and small molecules on Ru, Rh and Ir, derived from measurements, the mean absolute error was 0.33 eV (29% of the mean size) in rev-vdW-DF2, 0.49 (43%) in r²SCAN+rVV10, 0.33 (29%) in optB88-vdW and 0.29 (25%) in RPBE. In rev-vdW-DF2, all of them were too strong. RPBE's error is mostly that of NH₃ and two alkanes, which it binds too weakly or not at all. In rev-vdW-DF2, 7 differences between them of over 0.2 eV (0.61 on average) were 25% off, and 100% had the right sign. So rev-vdW-DF2 missed our pass mark (0.2 eV and 25%, with differences under 50% off and 85% right in sign). Trends between faces are barely tested. No measured case had a halogen, a precursor or a large ligand, or was on Mo or a compound.", "A random 75 early fragments were searched again, about three times as hard and from another seed. In rev-vdW-DF2 that found a state over 0.1 eV lower (3% of a mean formation energy) in 6 of them, by at most 0.8 eV. The larger ones among them had had about 50 to 65 starts on PET-MAD, where later ones have 112."], "first_starts_that_became_something_else_on_PET-MAD": {"cyclo[C(O)CH2CH2CHCHCH2CH2CH]* + H*": 7, "[CH]1[CH][CH2][CH2][CH]2[O][CH]2[CH2][CH2]1*": 7, "cyclo[CCH2CH2CHCH(O)CH2CH2CH]* + H*": 6, "cyclo[C(O)CH2CH2CH2CHCHCH2CH2]*": 3, "others": 11}, "formation_energy_eV": {"reaction": "H2O(g) + 8 CH4(g) → cyclo[CH(O)CH2CH2CHCHCH2CH2CH]* + 11 H2(g)", "rev-vdW-DF2": 5.63, "r²SCAN+rVV10": 6.24, "optB88-vdW": 5.62, "RPBE": 8.91, "range": "3.29 eV, 50% of their mean size (0.62 eV without RPBE)", "signs": "agree"}, "in_rev-vdW-DF2": {"bonded": "O to 1 Ir; C to 1 Ir (×3)", "bonds_to_the_slab_Å": {"O1–Ir(s)": [1.93], "C4–Ir(s)": [2.15], "C12–Ir(s)": [2.14], "C14–Ir(s)": [2.17]}, "own_bonds_Å": {"O1–C2": 1.43, "C2–C4": 1.53, "C4–C6": 1.53, "C6–C9": 1.54, "C9–C12": 1.52, "C12–C14": 1.5, "C14–C16": 1.53, "C2–C19": 1.53, "C16–C19": 1.52}, "bader_charge_e": -0.53, "bader_charges_e": {"O1": -0.91, "C2": 0.49, "C4": -0.12, "C6": 0.03, "C9": 0.04, "C12": -0.11, "C14": -0.1, "C16": 0.04, "C19": 0.05}, "work_function_eV": {"clean": 5.53, "with_it": 4.64}, "d_band_centre_of_the_bonded_atoms_when_clean_eV": -1.9, "largest_move_of_a_slab_atom_Å": 0.11, "wavenumbers_cm-1": "59 97 116 143 193 242 263 279 316 352 380 443 458 524 548 600 626 688 759 777 812 824 846 900 908 933 959 991 1014 1021 1069 1076 1101 1109 1128 1171 1196 1211 1222 1248 1262 1280 1296 1310 1318 1324 1357 1400 1408 1416 1442 2653 2833 2871 2882 2887 2894 2901 2910 2936 2952 2961 2987", "poses_and_their_eV_above_it_on_the_structures_mesh": [["O to 1 Ir; C to 1 Ir (×3)", 0.0], ["O to 1 Ir; C to 1 Ir (×2); C to 2 Ir; H to 1 Ir", 0.03], ["O to 1 Ir; C to 1 Ir (×3); H to 1 Ir", 0.05], ["O to 1 Ir; C to 1 Ir (×2); C to 2 Ir; H to 1 Ir", 0.07], ["O to 2 Ir; C to 1 Ir (×3)", 0.35]], "structure_Å": "O1 0.00 0.00 2.01; C2 0.63 -1.04 2.76; H3 -0.13 -1.38 3.49; C4 1.02 -2.24 1.90; H5 0.04 -2.66 1.54; C6 1.72 -3.39 2.63; H7 1.17 -3.61 3.57; H8 1.59 -4.29 2.00; C9 3.22 -3.24 2.96; H10 3.34 -2.74 3.94; H11 3.66 -4.24 3.07; C12 4.02 -2.42 1.96; H13 5.10 -2.40 2.22; C14 3.49 -1.07 1.62; H15 4.26 -0.53 1.04; C16 2.98 -0.07 2.66; H17 3.84 0.19 3.30; H18 2.73 0.86 2.11; C19 1.80 -0.45 3.54; H20 2.09 -1.18 4.31; H21 1.44 0.44 4.08; Ir(s) -0.10 0.10 0.09; Ir(s) 2.05 -1.67 0.10; Ir(s) 4.10 -3.41 0.05"}, "run_times": ["a search for a fragment's poses with the learned potential PET-MAD (93 atoms): 724 s on 16 vCPUs (AMD EPYC).", "relaxations with a learned potential, and not DFT (93 atoms): 21 s on one shared H100.", "rev-vdW-DF2 relaxation of a slab, 6 runs (72 to 93 atoms): 37 to 246 s each on 16 vCPUs (AMD EPYC, Intel Xeon).", "rev-vdW-DF2 single point on a slab, with a search for lower electronic states, 4 runs (72 to 93 atoms): 23 to 344 s each on 16 vCPUs (AMD EPYC).", "r²SCAN+rVV10 single point on a slab, with a search for lower electronic states, 2 runs (72 to 93 atoms): 120 to 521 s each on 16 vCPUs (AMD EPYC, Intel Xeon).", "optB88-vdW single point on a slab, with a search for lower electronic states, 2 runs (72 to 93 atoms): 48 to 73 s each on 16 vCPUs (AMD EPYC).", "RPBE single point on a slab, with a search for lower electronic states, 2 runs (72 to 93 atoms): 37 to 44 s each on 16 vCPUs (AMD EPYC).", "rev-vdW-DF2 force constants of an adsorbate by finite differences in the DFT code, 4 runs (93 atoms): 526 to 786 s each on 16 vCPUs (AMD EPYC)."]}